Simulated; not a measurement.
{"formula": "C26H8F2N4S4", "space_group": "P-1", "property": "spin–orbit splittings at the band edges", "method": {"name": "r²SCAN with spin–orbit coupling", "program": "dft", "known_error": "In our tests on 11 semiconductors with no atom heavier than tellurium, r²SCAN's split-off energies were typically 5% under the measured ones (in Carrier and Wei, arXiv:cond-mat/0403409), while its gaps are usually too narrow, and its spin splittings have had only one test against measurement (Sakano et al., arXiv:1205.3005)."}, "notes": ["The bands, and so the gap, were made self-consistent with spin–orbit coupling, with no atom moved.", "The crystal has an inversion, which with time reversal keeps every level twofold, so no band's spins are split.", "Coordinates of k are in the reciprocal axes of the conventional cell."], "caution": "The crystal's structure or ground state is in some doubt; see the notes after the results.", "values": {"r²SCAN_gap_without_the_coupling_eV": 0.45, "r²SCAN_gap_with_the_coupling_eV": 0.45, "valence_top_at": "zone-boundary point k = (0.5, 0.5, −0.5)", "conduction_bottom_at": "zone-boundary point k = (0.5, 0.5, −0.5)", "valence_spin_splitting_meV": 0, "valence_spin_splitting_coefficient_α_eV_Å": 0, "conduction_spin_splitting_meV": 0, "conduction_spin_splitting_coefficient_α_eV_Å": 0}, "structure": {"cell": {"a": 7.58, "b": 7.754, "c": 9.162, "alpha": 101.77, "beta": 99.61, "gamma": 97.13}, "sites": [["C", "2i", 0.0371, 0.0315, 0.3637], ["C", "2i", 0.0576, 0.5165, 0.3639], ["C", "2i", 0.1154, 0.4419, 0.6139], ["C", "2i", 0.1338, 0.9436, 0.5945], ["C", "2i", 0.1648, 0.4617, 0.4733], ["C", "2i", 0.163, 0.8643, 0.8324], ["C", "2i", 0.17, 0.9746, 0.4563], ["C", "2i", 0.1755, 0.3712, 0.8634], ["C", "2i", 0.2291, 0.3854, 0.725], ["C", "2i", 0.2437, 0.8854, 0.7095], ["C", "2i", 0.2735, 0.8026, 0.9437], ["C", "2i", 0.4015, 0.3375, 0.7144], ["C", "2i", 0.4368, 0.7782, 0.9029], ["H", "2i", 0.1042, 0.5262, 0.2598], ["H", "2i", 0.2374, 0.775, 0.0468], ["H", "2i", 0.2975, 0.9521, 0.4231], ["H", "2i", 0.4504, 0.2658, 0.0343], ["N", "2i", 0.1359, 0.359, 0.9782], ["N", "2i", 0.4576, 0.7067, 0.2834], ["S", "2i", 0.0547, 0.083, 0.1891], ["S", "2i", 0.4571, 0.8293, 0.732], ["F", "2i", 0.3252, 0.4217, 0.4506]], "relaxed_in": "r²SCAN+rVV10", "starting_structure": "a measured one from the Crystallography Open Database"}, "ground_state": {"method": "r²SCAN+rVV10", "program": "dft", "energy_above_hull_meV_per_atom": 379, "magnetic_order": "none"}, "notes_on_the_results": {"notes": ["Without the coupling, neither edge is a threefold level that lies clear of the other bands, so no split-off energy is given.", "The remaining notes are on the crystal's structure and ground state.", "Its volume ends 6% smaller than in the measured structure from which it began. The calculation leaves out thermal and zero-point expansion.", "In r²SCAN+rVV10, a gap as narrow as this crystal's is often half the real one, or less."]}, "run_times": {"this_property": ["r²SCAN single point, 2 runs (44 atoms): 6 s (18 k-points) and 19 s (96 k-points) on 16 vCPUs.", "r²SCAN single point with band energies, 3 runs (44 atoms, 48 k-points): from 12 s (bands at 30 k-points) to 21 s (bands at 179 k-points) on 16 vCPUs (AMD EPYC), summing to 49 s.", "r²SCAN+SOC single point with band energies (44 atoms, 36 k-points, with a search for the band edges over many further k-points): 68 s on 16 vCPUs (Intel Xeon).", "Together these used 38 vCPU-minutes."]}}